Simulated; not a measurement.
{"formula": "BaTi2O5", "space_group": "C2", "property": "elastic stiffness", "method": {"name": "r²SCAN, from the stresses under strains of about 1% with the atoms relaxed, at 0 K", "program": "dft", "known_error": "In our tests of r²SCAN on semiconductors and insulators without moments, the bulk modulus was typically 6% from the measured one (167 crystals), and the shear modulus 4%, mostly too high (57)."}, "notes": ["The constants are the independent ones, in Voigt's notation, with x along a and y in the plane of a and b.", "The first three moduli are a polycrystal's, as Hill's means of Reuss's and Voigt's bounds, and they give the sound speeds and the Debye temperature. The hydrostatic bulk modulus is a single crystal's, in the limit of zero pressure. The minimum conductivity is Cahill's estimate of what vibrations alone would carry in the same solid fully disordered, at high temperature, and isn't the crystal's.", "An elastically stable crystal can still have unstable vibrations.", "The remaining notes are on the crystal's structure and ground state.", "The gap in r²SCAN is typically 20 to 30% too narrow, by our tests."], "values": {"bulk_modulus_GPa": 132, "shear_modulus_GPa": 70.5, "young_modulus_GPa": 180, "poisson_ratio": 0.27, "elastically_stable": true, "elastic_constants_GPa": {"C11": 252, "C12": 98.4, "C13": 94.2, "C22": 229, "C23": 98.6, "C33": 154, "C44": 94.1, "C55": 76.5, "C66": 86.8, "C15": 13.2, "C25": -11.3, "C35": -1.2, "C46": -15.5}, "density_g_per_cm3": 5.09, "hydrostatic_bulk_modulus_GPa": 129, "bulk_modulus_bounds_GPa": [129, 135], "shear_modulus_bounds_GPa": [66.6, 74.4], "universal_anisotropy_index": 0.64, "bulk_over_shear_modulus": 1.87, "young_moduli_along_x_y_z_GPa": [182, 156, 99.1], "linear_compressibilities_along_x_y_z_per_TPa": [1.65, 1.8, 4.32], "longitudinal_sound_speed_km_per_s": 6.66, "transverse_sound_speed_km_per_s": 3.72, "mean_sound_speed_km_per_s": 4.14, "debye_temperature_K": 528, "minimum_lattice_thermal_conductivity_W_per_m_K": 1.4}, "measured": ["Measured: density 5.2 g/cm³ (monoclinic, single crystal)."], "structure": {"cell": {"a": 16.902, "b": 3.926, "c": 9.475, "beta": 102.98}, "sites": [["Ba", "2a", 0, 0, 0], ["Ba", "4c", 0.1317, 0.9979, 0.4836], ["Ti", "4c", 0.0387, 0.4714, 0.7095], ["Ti", "4c", 0.1665, 0.5054, 0.1955], ["Ti", "4c", 0.2064, 0.5098, 0.8729], ["O", "2b", 0, 0.51, 0.5], ["O", "4c", 0.035, 0.0162, 0.7093], ["O", "4c", 0.0577, 0.5111, 0.2111], ["O", "4c", 0.1084, 0.5051, 0.9263], ["O", "4c", 0.1525, 0.5059, 0.6858], ["O", "4c", 0.1753, 0.0065, 0.1627], ["O", "4c", 0.2109, 0.5032, 0.3776], ["O", "4c", 0.2352, 0.0073, 0.8991]], "relaxed_in": "r²SCAN", "starting_structure": "a measured one from the Crystallography Open Database"}, "ground_state": {"method": "r²SCAN", "program": "dft", "energy_above_hull_meV_per_atom": 5, "magnetic_order": "none"}, "run_times": {"this_property": ["r²SCAN relaxation in a fixed cell for the elastic constants, 9 runs (24 atoms, 60 k-points): from 16 s (1 step) to 2.8 min (8 steps) on 16 vCPUs, summing to 12 min."]}}